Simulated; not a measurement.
{"formula": "Mn5SiP2", "space_group": "Immm", "property": "magnetic moments under pressure", "method": {"name": "r²SCAN, from cells of slightly less and more volume with the shape and atoms relaxed, at 0 K", "program": "dft", "known_error": "In our tests of r²SCAN on three strongly magnetic metals, the net moment's fall with pressure was within 12% of the measured one in two of them, but three times too small in YFe₂, and in 29 crystals whose d ln m/d ln V was 1 or more, another meta-GGA found no magnetic order in half, and typically differed by a factor of two in the rest."}, "notes": ["r²SCAN can give V, Cr or Mn moments that are too large, or that the real metal lacks, and may then make it far too soft. In one test, on ten metals in which a third or more of the atoms were of those elements and had at least 1 μB, three bulk moduli were 24 to 43% below the measured ones, and the rest within 18%.", "The remaining notes are on the crystal's structure and ground state.", "A non-collinear magnetic order, of which none was calculated, may be lower.", "r²SCAN can give a metal moments that are too large, or that the real one lacks, and can choose the wrong order.", "r²SCAN's large moments on Mn made several metals' volumes over 5% too large in our tests."], "caution": "Some of these results are doubtful; see the notes after them.", "values": {"log_moment_slope_with_log_volume": 1.43, "hydrostatic_bulk_modulus_GPa": 66.2}, "structure": {"cell": {"a": 3.441, "b": 5.571, "c": 11.343}, "sites": [["Mn", "2a", 0, 0, 0], ["Mn", "8l", 0, 0.2408, 0.3729], ["Si", "2d", 0.5, 0, 0.5], ["P", "4i", 0, 0, 0.2041]], "relaxed_in": "r²SCAN", "starting_structure": "a calculated one from the Alexandria database"}, "ground_state": {"method": "r²SCAN", "program": "dft", "energy_above_hull_meV_per_atom": 104, "magnetic_order": "ferrimagnetic", "kind_of_order_is_decided_in_this_method": false}, "notes_on_the_results": {"notes": ["With 2% less and more volume (steps of 0.02 in ln V), and the shape and atoms relaxed, in the same magnetic order, the pressure changes by +1.37 and −1.28 GPa, which is a bulk modulus of 66.2 GPa. Each 1% of volume changes a by 0.49%, b by 0.24% and c by 0.27%.", "The integral of the spin density's size, which is 2.11 μB per atom, changes by −2.98% when squeezed and by +2.73% when stretched, so d ln m/d ln V is 1.43. The net moment changes by −0.184 and +0.155 μB per formula unit.", "Its elastic constants didn't settle whether the structure is mechanically stable, and these results are for it with its symmetry kept.", "The remaining notes are on the crystal's structure and ground state.", "The magnetic order is undecided, since the runs disagree on how the lowest states rank.", "In its magnetic order, a distortion strains the crystal by up to 0.2% and shifts atoms by up to 0.03 Å, which is averaged out in the structure that is given."]}, "run_times": {"this_property": ["r²SCAN relaxation in a fixed cell, 7 runs (8 atoms, 972 k-points, spin-polarised): from 19 s (2 steps) to 58 s (5 steps) on 16 vCPUs, summing to 5.0 min."]}}